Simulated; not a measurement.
{"formula": "ZrI3", "space_group": "Pmmn", "property": "relaxed structure and ground state", "method": {"name": "SCAN", "program": "VASP 6.6.1", "in_general": "The crystal is relaxed with density functional theory in VASP, a plane-wave PAW code, using SCAN, a meta-GGA functional, with spin. DFT starts from a learned potential's guess (PET-MAD or PET-OMat) where that lies near the starting structure, and from the starting structure too where the guess goes far. A few collinear magnetic orders are tried wherever a moment survives, and the relaxation keeps the starting symmetry unless such an order lowers it. All this is at 0 K, for perfectly ordered crystals, without zero-point energy, spin–orbit coupling, a Hubbard U or long-range dispersion forces. VASP gives the energies, forces and stresses, and our own optimiser moves the atoms and the cell, with the stress corrected for the finite cutoff.", "caveats": ["Spin–orbit coupling, which is left out, may narrow or close this gap. In our tests on 207 iodides, pooled over methods from PBE and r²SCAN to hybrids and G₀W₀, it took 0.2 eV off the gap in the median, and up to 0.5.", "An early structure has it in P6₃/mcm. This is the later one, in Pmmn, with Zr in pairs."]}, "structure": {"origin_choice": 2, "cell": {"a": 6.677, "b": 13.015, "c": 7.523}, "sites": [["Zr", "4f", 0.0185, 0.25, 0.2412], ["I", "2a", 0.25, 0.25, 0.9181], ["I", "2b", 0.25, 0.75, 0.4457], ["I", "4e", 0.25, 0.0884, 0.4043], ["I", "4e", 0.25, 0.5931, 0.9137]], "relaxed_in": "SCAN", "starting_structure": "a calculated one from the Materials Project", "before_relaxation": {"space_group": "Pmmn", "origin_choice": 2, "cell": {"a": 6.68, "b": 13.194, "c": 7.6}, "sites": [["Zr", "4f", 0.0178, 0.25, 0.2469], ["I", "2a", 0.25, 0.25, 0.9266], ["I", "2b", 0.25, 0.75, 0.4424], ["I", "4e", 0.25, 0.0904, 0.4076], ["I", "4e", 0.25, 0.595, 0.9081]]}}, "values": {"volume_Å3_per_atom": 40.86, "density_g_per_cm3": 4.79, "formation_energy_eV_per_atom": -1.076, "band_gap_eV": 0.31, "least_direct_gap_eV": 0.4, "magnetic_order": "none"}, "notes_on_the_results": {"notes": ["Relaxed ZrI₃: space group Pmmn, 16 atoms in the primitive cell, 40.86 Å³ per atom, 4.79 g/cm³", "Neighbours: Zr has 6 I (3 at 2.88 and 3 at 2.96 Å) and 2 Zr at 3.09 and 3.59 Å [ZrI₆ octahedron, angles 87 to 94°]. I1 has 2 Zr at 2.88 Å (65° apart). I2 has 2 Zr at 2.96 Å (75° apart). I3 has 2 Zr at 2.88 Å (65° apart). I4 has 2 Zr at 2.96 Å (75° apart).", "The strongest bonds, judged by their lengths, form chains, and the shortest contact between those is I–I at 4.30 Å.", "Formation energy: −1.076 eV per atom, from ω-Zr (space group P6/mmm; SCAN puts this form 15 meV per atom lower than hcp Zr) and solid I₂ (space group Cmce).", "Magnetism: no moments. No lower state came from starting with parallel or opposed spins.", "Band gap (SCAN): 0.31 eV, indirect, from the zone-boundary point k = (0.5, 0.5, 0.5) to the zone-boundary point k = (0, 0.5, 0.5). The least direct gap is 0.40 eV, at the zone-boundary point k = (0.5, 0.5, 0.5). Spin–orbit coupling, which is left out, may narrow or close this gap. In our tests on 207 iodides, pooled over methods from PBE and r²SCAN to hybrids and G₀W₀, it took 0.2 eV off the gap in the median, and up to 0.5. Here k is in the reciprocal axes of the conventional cell."]}, "run_times": {"this_calculation": ["The learned potential PET-MAD, first guess at the structure, which DFT may not use (16 atoms): 13 s on 4 vCPUs (AMD EPYC).", "VASP, SCAN single point, 4 runs (16 atoms): from 3.8 min (18 k-points, light settings) to 2.4 h (18 k-points, spin-polarised, light settings) on 4 vCPUs (AMD EPYC), summing to 2.7 h.", "The learned potential PET-OMat, finite-difference Hessian to precondition DFT's relaxation, 2 runs (16 atoms): 10 to 11 s each on 4 vCPUs (Intel Xeon).", "VASP, SCAN relaxation, 2 runs (16 atoms): 5.7 min (36 k-points, 3 steps) and 23 min (18 k-points, 15 steps) on 16 vCPUs.", "VASP, SCAN single point with band energies (16 atoms, 36 k-points, bands at 113 k-points): 20 min on 16 vCPUs (Intel Xeon).", "Together these used 24 vCPU-hours."]}}